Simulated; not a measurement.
{"formula": "BaAg2MgV2O8", "space_group": "P-3", "property": "surface energy and band edges", "of": {"face": "(1 1 -2 0)", "termination": "half a plane of O, with half a plane of O at 0.42 Å and O at 1.17 Å beneath it as cut"}, "method": {"name": "r²SCAN on a slab, with HSE06 for the band edges that are marked so", "program": "dft", "known_error": "In our tests on ten faces, ionisation energies were on average 0.4 eV off in HSE06 and 0.8 in r²SCAN, and up to 1.1 and 1.7 too low (MgO), and seven faces' affinities 0.3 and 0.4 eV off on average, and up to 0.9 and 1.2; the surface energy is untested."}, "notes": ["The band edges are the crystal's own, and leave out the face's states in the gap.", "The cut isn't flat, but goes round some atoms.", "The cut breaks 11.6 Ba–O (2.86 to 3.18 Å), 5.8 Ag–O (2.33 Å) and 5.8 Mg–O (2.08 Å) bonds per nm², for the two new faces together.", "The slab is bare and stoichiometric. A learned potential (PET-OMat) chose its cut and starting positions, from which r²SCAN relaxed it, with its middle held. A reconstruction may have been missed.", "The remaining notes are on the crystal's structure and ground state.", "r²SCAN puts Cu's and Ag's filled d levels too high, so such a compound's gap is typically 0.8 to 1.5 eV too narrow, and can close."], "caution": "Some of these results are doubtful; see the notes after them.", "values": {"surface_energy_J_per_m2": 0.75, "ionisation_energy_eV": 6.41, "electron_affinity_eV": 3.15, "ionisation_energy_hse06_eV": 7.2, "electron_affinity_hse06_eV": 2.78, "gap_at_face_eV": 2.93, "filled_surface_states_above_valence_top_eV": 0.22, "empty_surface_states_below_conduction_bottom_eV": 0.11, "tensile_surface_stress_averaged_over_directions_N_per_m": -0.2, "outer_atoms_move_out_from_slab_middle_A": {"O": -0.04}}, "structure": {"cell": {"a": 5.509, "c": 7.215}, "sites": [["Ag", "2d", "1/3", "2/3", 0.3175], ["Ba", "1a", 0, 0, 0], ["Mg", "1b", 0, 0, 0.5], ["V", "2d", "1/3", "2/3", 0.7489], ["O", "2d", "1/3", "2/3", 0.9815], ["O", "6g", 0.0897, 0.3331, 0.6757]], "relaxed_in": "r²SCAN", "starting_structure": "a calculated one from the Materials Cloud three-dimensional crystals database, as copied in the data set Massive Atomic Diversity", "slab": {"atoms": 84, "thickness_A": 16.5, "surface_cell": {"a": 7.21, "b": 9.54, "gamma": 90.0}}}, "ground_state": {"method": "r²SCAN", "program": "dft", "energy_above_hull_meV_per_atom": 0, "magnetic_order": "none"}, "notes_on_the_results": {"notes": ["Relaxing moves Ag atoms by up to 1.8 Å, so the values are of a face that has rearranged, and may no longer end as it was cut."]}, "run_times": {"this_property": ["The learned potential PET-OMat, first guess at the structure, which DFT may not use (14 atoms): 10 s on 4 vCPUs (AMD EPYC).", "The learned potential PET-OMat, screening and relaxations of candidate slabs, 3 runs (at most 128 atoms): from 1.9 min (1 face) to 11 min (13 faces) on 16 vCPUs (AMD EPYC), summing to 20 min.", "r²SCAN relaxation in a fixed cell, 8 runs (cell with vacuum): from 26 s (42 atoms, 9 k-points, 7 steps) to 72 s (84 atoms, 6 k-points, 8 steps) on 16 vCPUs, summing to 5.7 min.", "r²SCAN single point, 13 runs: from 7 s (28 atoms, 48 k-points) to 40 s (84 atoms, 12 k-points, cell with vacuum) on 16 vCPUs, summing to 4.8 min.", "r²SCAN single point, 2 runs (14 atoms): 9 s (81 k-points) and 11 s (72 k-points) on 4 vCPUs.", "r²SCAN single point with band energies, 4 runs (cell with vacuum): from 50 s to 72 s (both of those: 70 atoms, 12 k-points, bands at 29 k-points) on 16 vCPUs, summing to 4.2 min.", "r²SCAN single point with band energies, 2 runs (14 atoms, bands at 1 k-point): 4 s (24 k-points) and 4 s (36 k-points) on 4 vCPUs (AMD EPYC).", "HSE06 single point with band energies (14 atoms, 24 k-points, bands at 2 k-points): 15 s on 16 vCPUs (AMD EPYC).", "HSE06 single point, 4 runs (cell with vacuum): from 54 s (42 atoms, 6 k-points) to 1.8 min (56 atoms, 4 k-points) on 16 vCPUs, summing to 5.5 min.", "Together these used 11 vCPU-hours.", "These runs were for 4 cuts of its faces together."]}}